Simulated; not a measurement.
{"formula": "Sr3Pd20P6", "space_group": "Fm-3m", "property": "relaxed structure and formation energy", "method": {"name": "r²SCAN", "program": "dft", "known_error": "On compounds other than oxides and halides in our tests, it missed measured formation enthalpies by 0.06 eV per atom and volumes by 1.6% on average. Its competing phases and elements may have used any of our builds. Put on one zero, their energies agreed within 0.13 meV per atom in nine of ten, but about one magnetic run in fifty ended in another state."}, "notes": ["A learned potential took the relaxation's first steps, and DFT finished it. No distortion of lower symmetry was looked for, except any that an order of spins or orbitals brings, so the crystal may be unstable against one.", "The hull is built from a list of measured and predicted phases of these elements, in the same method. Most of those were relaxed by a learned potential and then loosely by DFT, which in a few left the potential's cell as it was.", "In our tests the cohesive energies of 22 transition metals missed by 0.4 eV per atom on average, and a compound carries its elements' errors in proportion.", "The states at the Fermi level are averaged over about 0.1 eV.", "A label such as Sr1 counts that element's sites, in the structure's order.", "The formation energy is relative to fcc Sr (ferromagnetic in r²SCAN, unlike the real metal; the moments lower that metal by about 8 meV per Sr atom), fcc Pd (ferromagnetic in r²SCAN, unlike the real metal; the moments lower that metal by about 10 meV per Pd atom) and black P (measured enthalpies usually start from red P or else from white P, which lies higher).", "Our list of phases has no other structure of this formula, so none was compared."], "values": {"formation_energy_eV_per_atom": -0.655, "energy_above_hull_meV_per_atom": 35, "cohesive_energy_eV_per_atom": 4.37, "band_gap_eV": 0.0, "states_at_fermi_level_per_eV_per_atom": 0.35, "unenhanced_sommerfeld_coefficient_mJ_per_K2_per_mol_of_atoms": 0.81, "density_g_per_cm3": 9.19, "volume_Å3_per_atom": 16.06, "magnetic_order": "none", "dimensions_of_bonding": 3, "is_polar": false, "nearest_neighbours_Å": {"Pd–P": 2.4, "Sr–Pd": 2.94}, "neighbours": {"Sr1": "12 Pd at 3.02 Å and 6 P at 3.23 Å [SrP₆ octahedron]", "Sr2": "16 Pd (4 at 2.94 and 12 at 3.35 Å)", "Pd1": "3 P at 2.49 Å, 9 Pd (3 at 2.76 and 6 at 3.07 Å) and 1 Sr at 2.94 Å", "Pd2": "2 P at 2.40 Å (144° apart), 9 Pd (1 at 2.65, 4 at 3.02 and 4 at 3.07 Å) and 3 Sr (1 at 3.02 and 2 at 3.35 Å)", "P": "8 Pd (4 at 2.40 and 4 at 2.49 Å) and 1 Sr at 3.23 Å"}, "lowest_mixture_of_other_formulas": [{"formula": "SrPd6P2", "space_group": "Pa-3", "share_of_atoms": 0.842, "formation_energy_eV_per_atom": -0.739, "structure_is_by_analogy": true}, {"formula": "Pd6P", "space_group": "P2_1/c", "share_of_atoms": 0.103, "formation_energy_eV_per_atom": -0.331, "structure_is_from": "the Materials Project"}, {"formula": "Sr2Pd8P", "space_group": "Amm2", "share_of_atoms": 0.054, "formation_energy_eV_per_atom": -0.615, "structure_is_by_analogy": true}], "energy_above_that_mixture_meV_per_atom": 35}, "structure": {"cell": {"a": 12.303}, "sites": [["Sr", "4a", 0, 0, 0], ["Sr", "8c", 0.25, 0.25, 0.25], ["Pd", "32f", 0.3878, 0.3878, 0.3878], ["Pd", "48h", 0, 0.1737, 0.1737], ["P", "24e", 0.2628, 0, 0]], "relaxed_in": "r²SCAN", "before_relaxation": {"source": "a calculated one from the Alexandria database", "space_group": "Fm-3m", "cell": {"a": 12.399}, "sites": [["Sr", "4a", 0, 0, 0], ["Sr", "8c", 0.25, 0.25, 0.25], ["Pd", "32f", 0.3877, 0.3877, 0.3877], ["Pd", "48h", 0, 0.1734, 0.1734], ["P", "24e", 0.2635, 0, 0]]}}, "notes_on_the_results": {"notes": ["Through its 6 P, Sr1 shares edges with 12 Pd, and corners with 24 Pd. Through its 3 P, Pd1 shares edges with 3 Pd, and corners with 3 Sr and 15 Pd (Pd–P–Pd 78 to 141°). Through its 2 P, Pd2 shares an edge with 1 Sr, and corners with 14 Pd (Pd–P–Pd 78 to 141°).", "The relaxed crystal is itself among the listed phases, one from Alexandria.", "No lower state came from starting with parallel spins."]}, "run_times": {"relaxation_and_ground_state": ["The learned potential PET-MAD, first guess at the structure, which DFT may not use (29 atoms): 16 s on 4 vCPUs (Intel Xeon).", "r²SCAN single point, 4 runs (29 atoms): from 10 s (4×4×4 k-mesh, light settings) to 47 s (4×4×4 k-mesh, spin-polarised, light settings) on 4 vCPUs, summing to 88 s.", "r²SCAN single point (29 atoms, 6×6×6 k-mesh): 18 s on 16 vCPUs (Intel Xeon).", "r²SCAN relaxation (29 atoms, 5×5×5 k-mesh, 5 steps): 19 s on 16 vCPUs (Intel Xeon).", "r²SCAN single point with band energies (29 atoms, 5×5×5 k-mesh, bands at 29 k-points): 26 s on 16 vCPUs (Intel Xeon).", "Together these used 24 vCPU-minutes."]}}